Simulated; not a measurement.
{"material": "amorphous SiO₂/largely crystalline HfO₂ with an oxide layer of 50% P and 50% Zr", "family": "dipole layers between amorphous silica and largely crystalline hafnia", "design": {"dopant": "Zr", "codopant": "P", "share": 50}, "added_cations_1e14_per_cm2": {"P": 3.63, "Zr": 3.63}, "method": "Learned potentials made this structure. NEP89 quenched the two films, and PET-MAD relaxed them, and then, with every mass set to 25 u, melted the middle of the stack at 5000 K, held it at 3200 K for 4.5 ps, cooled it to 1400 K in 9 ps and then to 100 K, and relaxed it. r²SCAN at 500 eV (PAW, Γ point, dipole correction) then relaxed it for up to 12 steps, towards 0.12 eV/Å. Atoms tagged 0 stayed where the potentials put them, and those tagged 2 moved as one body. The undoped stacks' and crystalline oxides' values were calculated beforehand in the DFT code, with the same PAW files. A threshold shift is the vacuum step of a blank, which is the same stack with a layer of HfO₂, less this stack's. In trials with P alone, no chain of bonds joined the silica to the hafnia in 3 of 16 cells. The shift of such a cell is that of two separate faces with the oxide between them, and not of a bonded gate stack.", "check_against_measurements": "This method missed its check: for six elements, differences between mean shifts were 0.32 V off, where 0.25 was allowed and predicting no change gives 0.44. That supports a large change's direction, and not its size. The other quantities are unchecked. No measured shift was compared for P. No measured shift was compared for Zr.", "limits": "There is no silicon channel, gate metal or fixed charge, and the layer was put at the interface by hand. The potentials have no explicit long-range electrostatics. PET-MAD's energies favour large dipoles more than r²SCAN's do, so it probably exaggerates differences between layers. The slab's free faces can set its gap. The melt's height is fixed by an assumed volume for each oxide, which the added thickness mostly repeats.", "note": "This is one small glass. Its step scatters from glass to glass by 0.6 to 1.2 V, depending on the layer, so only the mean of many is a prediction. A state's shares are as the DFT code divides it among the atoms, and another division would give other shares.", "zero_of_the_shifts": "The blank only adds HfO₂ to HfO₂, which should shift nothing, yet its vacuum step lies 0.26 ± 0.05 V from that of the stack with no layer, for an unknown cause. So the zero of these shifts is unsure by about that much, and those from the blank were mostly more negative than the measured ones.", "threshold_shift_of_all_cells_V": {"mean": -0.347, "standard_error": 0.082, "cells": 127, "mean_from_the_stack_with_no_layer": -0.082}, "r2SCAN": {"vacuum_step_hafnia_less_silica_eV": -1.165, "slab_gap_eV": 4.247, "highest_filled_state_shares": {"O": 0.94, "Si": 0.0, "Hf": 0.06, "P": 0.0, "Zr": 0.0}, "lowest_empty_state_shares": {"O": 0.37, "Si": 0.02, "Hf": 0.05, "P": 0.01, "Zr": 0.55}, "threshold_shift_V": -0.537, "largest_force_left_eV_per_angstrom": 0.11, "dopants": {"P": {"effective_coordination_number": 3.91, "oxygen_bond_angstrom": 1.536, "share_of_its_oxygens_on_Si": 0.25, "share_of_its_oxygens_on_Hf": 0.38}, "Zr": {"effective_coordination_number": 4.38, "oxygen_bond_angstrom": 2.005, "share_of_its_oxygens_on_Si": 0.5, "share_of_its_oxygens_on_Hf": 0.17}}, "Si_O_Si_bridges": 41, "oxygens_on_one_Si": 14, "O_O_bonds": 0}, "structure_from_the_learned_potentials": {"cell_angstrom": [10.5, 10.5, 30.0], "elements": "O O O O O Si Si Si Si O Si Si O O O O O O O O Si Si O O Si Si O O O O Si O O Si Si O O Si O O Si Si Si Si O Si O O O O O O Si Si O O O Si O O O O O Si O O O O O Si O O Hf O Hf Hf Hf Hf O O O O O O O O O O O Hf O O O O O O O O O O O O O O Hf Hf Hf O O O O O Hf Hf Hf O O O O O Hf Hf Hf Hf Hf Hf O Hf O Hf Hf O O O O O Hf Hf O O Hf O O O O O O P O O O O O Zr O O Zr O P O Zr O P O O O O O P Zr", "tags": "01101001111001001110010101100011110000111111101110000111000000000011100122111121112121122122212112121221121221212121121212212222112211112122211211111111111111111111111111", "positions_angstrom": [[1.5, 6.109, 8.791], [0.824, 1.477, 12.493], [9.079, 9.419, 11.748], [9.453, 1.032, 5.464], [10.25, 7.403, 12.755], [4.208, 8.184, 6.469], [9.647, 2.476, 6.259], [10.391, 5.867, 13.248], [10.44, 8.538, 11.639], [3.876, 9.205, 11.191], [7.09, 3.923, 9.674], [3.072, 6.487, 8.658], [7.533, 4.379, 8.16], [6.718, 8.867, 18.669], [8.498, 3.562, 5.846], [2.8, 2.696, 7.783], [2.133, 1.49, 10.053], [0.549, 3.476, 10.731], [6.151, 5.71, 13.554], [9.347, 2.106, 7.822], [7.524, 4.675, 6.574], [9.7, 4.342, 10.814], [7.769, 8.031, 7.903], [2.764, 2.973, 12.172], [6.704, 9.218, 7.933], [0.07, 6.746, 9.111], [9.9, 5.816, 14.828], [3.265, 4.152, 5.699], [8.193, 6.123, 6.189], [9.105, 8.671, 5.663], [1.569, 2.366, 11.306], [4.14, 5.488, 12.085], [9.271, 0.661, 9.949], [8.313, 0.252, 11.188], [9.963, 10.041, 5.975], [0.976, 9.902, 5.456], [5.645, 8.907, 6.748], [2.952, 1.328, 8.648], [4.932, 1.596, 11.518], [10.168, 3.088, 14.233], [5.889, 4.4, 14.563], [4.877, 8.103, 10.421], [0.667, 1.832, 14.071], [5.697, 5.84, 11.95], [8.436, 3.432, 10.435], [2.338, 2.895, 6.226], [8.282, 1.252, 12.435], [3.828, 6.929, 10.01], [9.689, 5.568, 9.756], [3.351, 7.867, 7.822], [0.69, 3.065, 6.094], [9.98, 10.101, 7.598], [4.397, 5.188, 6.337], [5.581, 1.256, 10.087], [5.748, 8.815, 9.257], [7.04, 3.466, 13.936], [5.934, 4.643, 6.134], [2.359, 10.478, 6.071], [3.961, 5.355, 7.905], [3.424, 9.337, 5.649], [2.252, 0.192, 7.703], [2.692, 1.472, 5.476], [4.458, 0.77, 8.911], [8.807, 7.499, 6.796], [10.143, 7.243, 7.659], [4.354, 6.725, 5.722], [0.098, 7.978, 10.139], [6.169, 2.62, 9.449], [6.407, 4.971, 10.736], [9.003, 0.622, 8.379], [7.481, 0.161, 7.949], [1.393, 9.294, 11.884], [3.888, 5.023, 24.115], [5.038, 3.272, 24.54], [7.603, 8.518, 20.406], [5.352, 3.655, 18.017], [0.492, 3.278, 19.022], [0.138, 6.577, 19.228], [10.288, 3.281, 24.544], [1.508, 10.285, 20.933], [3.868, 6.804, 20.619], [1.537, 3.299, 20.804], [2.596, 3.279, 24.491], [9.677, 4.688, 19.678], [5.358, 5.023, 22.726], [9.508, 1.946, 19.464], [1.38, 6.686, 20.853], [5.357, 8.525, 22.724], [10.284, 10.28, 24.539], [5.528, 10.371, 18.758], [7.842, 10.279, 24.489], [7.884, 8.528, 22.532], [5.359, 1.526, 22.721], [3.2, 7.915, 18.282], [2.593, 10.276, 24.486], [8.97, 10.116, 20.45], [1.632, 5.149, 18.74], [2.637, 1.531, 22.532], [1.529, 1.432, 18.979], [2.635, 8.53, 22.527], [9.667, 10.262, 17.601], [5.035, 10.275, 24.536], [5.032, 6.773, 24.539], [7.076, 9.452, 15.337], [3.108, 6.368, 17.073], [1.223, 10.281, 23.014], [2.86, 1.539, 20.446], [7.886, 5.027, 22.534], [10.284, 6.778, 24.54], [2.089, 2.151, 14.905], [7.841, 6.782, 24.49], [4.112, 6.564, 15.445], [6.476, 3.275, 23.014], [7.769, 1.509, 20.385], [1.226, 3.282, 23.016], [6.378, 1.692, 18.831], [6.64, 6.777, 20.943], [7.888, 1.531, 22.533], [6.476, 10.365, 20.814], [7.845, 3.279, 24.491], [3.063, 5.067, 20.296], [3.886, 8.524, 24.112], [9.136, 8.528, 24.117], [7.783, 5.168, 20.347], [6.472, 6.775, 23.015], [9.139, 5.028, 24.118], [2.592, 6.78, 24.482], [3.891, 1.525, 24.115], [0.792, 8.527, 19.129], [0.098, 10.444, 19.377], [6.474, 10.276, 23.014], [0.107, 8.53, 22.727], [6.818, 4.671, 18.757], [7.078, 3.294, 20.967], [2.457, 4.562, 15.743], [4.028, 3.132, 19.938], [9.14, 1.53, 24.118], [2.7, 8.369, 20.197], [0.109, 1.534, 22.728], [2.637, 5.025, 22.53], [1.221, 6.779, 23.011], [8.91, 7.072, 19.995], [0.964, 3.024, 17.001], [0.107, 5.029, 22.725], [6.806, 0.241, 10.553], [4.13, 5.175, 18.36], [9.754, 8.129, 15.553], [10.382, 6.79, 15.95], [3.523, 2.64, 16.969], [4.444, 3.773, 14.091], [3.138, 10.48, 13.174], [7.614, 1.209, 15.795], [5.942, 4.278, 16.17], [4.071, 1.894, 13.205], [5.877, 7.407, 11.498], [1.389, 6.958, 15.989], [9.081, 9.942, 15.865], [3.837, 10.287, 19.827], [6.321, 0.271, 15.539], [10.213, 0.642, 14.694], [3.24, 5.772, 13.806], [5.392, 0.213, 16.741], [2.875, 9.178, 12.421], [9.867, 6.324, 17.292], [5.612, 0.868, 14.343], [1.407, 5.422, 13.187], [3.024, 7.904, 13.201], [9.453, 4.953, 12.302], [2.291, 3.128, 16.237], [8.403, 2.199, 14.098]]}, "structure_after_r2SCAN": {"cell_angstrom": [10.5, 10.5, 30.0], "elements": "O O O O O Si Si Si Si O Si Si O O O O O O O O Si Si O O Si Si O O O O Si O O Si Si O O Si O O Si Si Si Si O Si O O O O O O Si Si O O O Si O O O O O Si O O O O O Si O O Hf O Hf Hf Hf Hf O O O O O O O O O O O Hf O O O O O O O O O O O O O O Hf Hf Hf O O O O O Hf Hf Hf O O O O O Hf Hf Hf Hf Hf Hf O Hf O Hf Hf O O O O O Hf Hf O O Hf O O O O O O P O O O O O Zr O O Zr O P O Zr O P O O O O O P Zr", "tags": "01101001111001001110010101100011110000111111101110000111000000000011100122111121112121122122212112121221121221212121121212212222112211112122211211111111111111111111111111", "positions_angstrom": [[1.5, 6.109, 8.791], [0.824, 1.421, 12.399], [9.057, 9.399, 11.732], [9.453, 1.032, 5.464], [10.194, 7.338, 12.668], [4.208, 8.184, 6.469], [9.647, 2.476, 6.259], [10.396, 5.805, 13.137], [10.413, 8.513, 11.604], [3.84, 9.208, 11.149], [7.095, 3.91, 9.657], [3.072, 6.487, 8.658], [7.533, 4.379, 8.16], [6.749, 8.826, 18.453], [8.498, 3.562, 5.846], [2.8, 2.696, 7.783], [2.142, 1.465, 10.041], [0.554, 3.447, 10.647], [6.192, 5.71, 13.486], [9.347, 2.106, 7.822], [7.524, 4.675, 6.574], [9.695, 4.29, 10.746], [7.769, 8.031, 7.903], [2.734, 2.98, 12.155], [6.704, 9.218, 7.933], [0.065, 6.732, 9.101], [9.938, 5.721, 14.72], [3.265, 4.152, 5.699], [8.193, 6.123, 6.189], [9.105, 8.671, 5.663], [1.568, 2.358, 11.262], [4.2, 5.422, 11.982], [9.274, 0.653, 9.947], [8.313, 0.25, 11.186], [9.963, 10.041, 5.975], [0.976, 9.902, 5.456], [5.645, 8.907, 6.748], [2.952, 1.328, 8.648], [4.884, 1.575, 11.481], [10.262, 3.042, 14.173], [5.933, 4.391, 14.469], [4.868, 8.116, 10.407], [0.706, 1.753, 13.98], [5.74, 5.851, 11.894], [8.439, 3.366, 10.38], [2.338, 2.895, 6.226], [8.301, 1.229, 12.447], [3.835, 6.928, 10.0], [9.686, 5.542, 9.723], [3.351, 7.867, 7.822], [0.69, 3.065, 6.094], [9.98, 10.101, 7.598], [4.397, 5.188, 6.337], [5.573, 1.258, 10.073], [5.749, 8.833, 9.256], [7.125, 3.495, 13.865], [5.934, 4.643, 6.134], [2.359, 10.478, 6.071], [3.961, 5.355, 7.905], [3.424, 9.337, 5.649], [2.252, 0.192, 7.703], [2.692, 1.472, 5.476], [4.458, 0.77, 8.911], [8.807, 7.499, 6.796], [10.143, 7.243, 7.659], [4.354, 6.725, 5.722], [0.069, 7.983, 10.098], [6.137, 2.637, 9.448], [6.487, 5.018, 10.687], [9.003, 0.622, 8.379], [7.481, 0.161, 7.949], [1.364, 9.253, 11.877], [3.915, 4.988, 23.903], [5.065, 3.238, 24.328], [7.632, 8.483, 20.193], [5.389, 3.599, 17.898], [0.506, 3.246, 18.838], [0.167, 6.548, 19.045], [10.315, 3.247, 24.332], [1.522, 10.256, 20.726], [3.889, 6.785, 20.43], [1.559, 3.262, 20.598], [2.623, 3.245, 24.279], [9.724, 4.666, 19.514], [5.386, 4.989, 22.514], [9.519, 1.913, 19.238], [1.419, 6.641, 20.65], [5.385, 8.49, 22.512], [10.312, 10.246, 24.327], [5.546, 10.312, 18.575], [7.87, 10.245, 24.277], [7.912, 8.494, 22.32], [5.386, 1.492, 22.509], [3.269, 7.9, 18.095], [2.62, 10.242, 24.274], [8.995, 10.088, 20.252], [1.669, 5.127, 18.525], [2.664, 1.497, 22.319], [1.539, 1.394, 18.777], [2.663, 8.496, 22.315], [9.615, 10.142, 17.436], [5.062, 10.241, 24.324], [5.06, 6.739, 24.327], [7.075, 9.402, 15.105], [3.163, 6.33, 16.934], [1.251, 10.247, 22.801], [2.87, 1.496, 20.242], [7.914, 4.993, 22.322], [10.311, 6.743, 24.328], [2.149, 2.052, 14.795], [7.868, 6.747, 24.278], [4.154, 6.483, 15.296], [6.504, 3.241, 22.802], [7.789, 1.477, 20.172], [1.254, 3.247, 22.804], [6.391, 1.641, 18.624], [6.667, 6.747, 20.73], [7.915, 1.496, 22.321], [6.494, 10.328, 20.597], [7.872, 3.244, 24.279], [3.086, 5.051, 20.112], [3.913, 8.49, 23.9], [9.163, 8.494, 23.905], [7.826, 5.147, 20.153], [6.5, 6.741, 22.803], [9.166, 4.993, 23.906], [2.619, 6.746, 24.27], [3.918, 1.491, 23.903], [0.835, 8.494, 18.927], [0.111, 10.406, 19.168], [6.502, 10.242, 22.802], [0.135, 8.496, 22.515], [6.869, 4.629, 18.574], [7.101, 3.257, 20.755], [2.496, 4.49, 15.547], [4.06, 3.082, 19.765], [9.167, 1.496, 23.906], [2.729, 8.354, 19.994], [0.136, 1.5, 22.516], [2.664, 4.991, 22.317], [1.249, 6.745, 22.799], [8.939, 7.046, 19.795], [0.992, 2.988, 16.829], [0.134, 4.995, 22.513], [6.808, 0.26, 10.55], [4.176, 5.142, 18.222], [9.806, 8.057, 15.367], [10.412, 6.724, 15.811], [3.552, 2.601, 16.837], [4.518, 3.727, 13.975], [3.118, 10.416, 13.174], [7.632, 1.135, 15.694], [5.959, 4.226, 16.066], [4.038, 1.86, 13.17], [5.87, 7.434, 11.486], [1.418, 6.873, 15.871], [9.08, 9.841, 15.681], [3.856, 10.253, 19.642], [6.341, 0.22, 15.37], [10.262, 0.576, 14.617], [3.253, 5.696, 13.677], [5.396, 0.123, 16.556], [2.854, 9.137, 12.389], [9.852, 6.284, 17.142], [5.654, 0.873, 14.198], [1.419, 5.409, 13.009], [3.023, 7.837, 13.115], [9.444, 4.86, 12.245], [2.328, 3.078, 16.087], [8.463, 2.222, 14.08]]}, "run_times": ["melt and quench of 2 cells with the learned potential PET-MAD, 64 runs (170 atoms): 2,089 to 5,265 s each on 4 vCPUs (AMD EPYC, Intel Xeon).", "r²SCAN relaxation, 128 runs (170 atoms): 126 to 1,198 s each on 16 vCPUs (AMD EPYC, Intel Xeon).", "HSE06 single point, 4 runs (170 atoms): 763 to 935 s each on 16 vCPUs (Intel Xeon)."]}